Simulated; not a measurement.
{"compound": "Cr(C12H16NO)2", "formula": "C24H32CrN2O2", "g_per_mol": 432.5, "ligands_with_charges_guessed_from_their_bond_lengths": {"C12H16NO": "Cc1cccc(C=C([O-])C(C)(C)C)n1, bound by 1 N and 1 O"}, "crystal": "The start is a measured structure (at 183 K, Gibson et al., 2003, doi:10.1039/b308881m; COD 7013483). As it's used here, it's in C2/c and is made of molecules, with 2 C24H32CrN2O2 in a primitive cell.", "method": "Plane-wave PAW DFT in VASP 6.6.1, at 520 eV, without spin–orbit coupling. rev-vdW-DF2 relaxed the crystal, with its cell and in its starting symmetry unless a mode at Γ proved clearly unstable, and the free molecule. r²SCAN-D4, r²SCAN+rVV10 and, in all but the dearest crystals, PBE0-D4 are single points on those structures. The compound is taken to stay this crystal and to evaporate whole: melting, other crystal forms, the loss of a ligand and decomposition weren't calculated, so a value doesn't show that it can be sublimed. Each molecule is in a cube that keeps it over 9 Å from its images, with a dipole correction. The crystal's k-mesh is 2×2×2 for its energies, in a primitive cell of 10.0×11.0×11.5 Å, and repeats over at least 10.5 Å for its relaxation. PBE0's exact exchange is cut off at 7 Å in both phases. No larger or smaller molecule was tried in the vapour. Its vibrations weren't calculated, so it has no vapour pressure, and the crystal's stability is untested.", "known_errors": ["In a check against measurements, rev-vdW-DF2 met our marks for enthalpies and temperatures, but missed our mark for changes between like compounds. They're mostly halides, carbonyls, cyclopentadienyls and β-diketonates, with no amide or alkoxide. Some vibrations, single points and gases' shapes were redone after its first scores.", "On 69 measured crystals the enthalpy's mean error was 13% in rev-vdW-DF2, 13% in r²SCAN-D4, 19% in r²SCAN+rVV10 and 11% in PBE0-D4, with biases of +8%, +3%, +17% and +3%. Part of that is the measurements', as two of one compound differ by 13% on average, in the 39 that have several. In rev-vdW-DF2 the change between 92 like pairs was off by 14 kJ/mol (81% of its mean size), with the right sign in 40 of the 53 changes of 10 kJ/mol or more.", "On 29, the kelvins at which a measured pressure is reached were off by 8%, 12%, 8% and 12%, in that order of methods, and the pressures by a mean 1.0, 1.6, 1.0 and 1.7 powers of ten. For the 16 metal-organics, hypothetical packings included, log10 of the calculated pressure over the measured one averaged +1.2, +1.9, +0.1 and +2.4, and 9 M(acac)3's entropies of sublimation were 12 to 20% too high, which r²SCAN+rVV10's high enthalpies offset.", "Hypothetical packings were off by 24% in 25 enthalpies and 15% in 6 temperatures, in rev-vdW-DF2. The worst temperature, ZrBr4's, was off by -44%.", "A second DFT program, our DFT code, repeated 44 early crystals' static energies on the same structures. It differed by a mean 1.5% in r²SCAN+rVV10, but was always lower in rev-vdW-DF2: by 4 to 7% for compounds with carbon, and by up to 18% for halides.", "In small crystals, 680 eV (six tested) or finer grids (five) moved the static energies by 0.6% at most. Another 3 Å on the least vacuum and the mesh's least repeat (eleven) moved them by up to 0.3%, or 2% in SbI3. A larger cell for the vibrations moved six crystals' entropies by up to 1.6%, and their lowest optical modes by up to 7%, but in 39 whose first cell had forces of over 0.04 eV/Å it moved the entropy by up to 6%, and in 17 of those a low mode by 10 to 58%. ", "For a random 30 early molecules of over 35 atoms, a longer search of the gas's shapes, from another seed, gained at most 0.6 kJ/mol (0.3% of the static energy). "], "spin": {"net_unpaired_electrons": "4", "about": "The lowest that was found in r²SCAN, for the molecule in its starting shape. It's held in both phases, with the crystal's molecules parallel.", "others_in_kJ_per_mol_above_it": {"2": 105, "0": 309}}, "sublimation": [{"change": "Cr(C12H16NO)2, crystal → Cr(C12H16NO)2, gas", "static_energy_kJ_per_mol": {"rev-vdW-DF2": 152.2, "r²SCAN-D4": 143.8, "r²SCAN+rVV10": 159.8, "range": "16.0 kJ/mol, 11% of their mean size"}, "enthalpy_at_298_K_kJ_per_mol_guessed_as_2RT_less": {"rev-vdW-DF2": 147.3, "r²SCAN-D4": 138.8, "r²SCAN+rVV10": 154.9, "range": "16.1 kJ/mol, 11% of their mean size"}}], "parts_of_the_first_static_energy_kJ_per_mol": {"parting_the_rigid_molecules_in_rev-vdW-DF2": 156.0, "their_relaxing_in_the_gas_in_rev-vdW-DF2": -3.7, "the_D4_term_of_r²SCAN-D4": 100.5}, "in_rev-vdW-DF2": {"mean_bonds_Å": {"measured": {"Cr–O": 1.962, "Cr–N": 2.093}, "relaxed_crystal": {"Cr–O": 1.952, "Cr–N": 2.068}, "gas": {"Cr–O": 1.94, "Cr–N": 2.07}}, "crystal": {"density_g_per_cm3": 1.268, "short_contacts_between_molecules_Å": {"C···H": 2.76, "H···H": 2.26, "C···C": 3.43, "Cr···C": 4.01}, "space_group": "C2/c", "hall_symbol": "-C 2yc", "cell_Å_and_degrees": [19.608, 10.047, 11.516, 90.0, 93.197, 90.0], "fractional_sites": "Cr 0.5000 0.1644 0.7500; O 0.5954 0.1957 0.7177; N 0.9768 0.6754 0.5729; C 0.9258 0.7386 0.3492; C 0.9783 0.8127 0.4019; C 0.9009 0.6275 0.4071; C 0.5670 0.3423 0.5598; C 0.5062 0.2769 0.5135; C 0.9269 0.5996 0.5195; C 0.6098 0.2965 0.6507; C 0.9008 0.4844 0.5869; C 0.6978 0.4721 0.5997; C 0.6782 0.4132 0.8073; C 0.7340 0.2495 0.6784; C 0.6796 0.3596 0.6821; H 0.9049 0.7647 0.2621; H 0.0000 0.8980 0.3582; H 0.8619 0.5625 0.3664; H 0.5837 0.4266 0.5090; H 0.8719 0.4147 0.5292; H 0.8678 0.5202 0.6548; H 0.9437 0.4299 0.6311; H 0.7488 0.5117 0.6256; H 0.6613 0.5554 0.6010; H 0.6993 0.4363 0.5096; H 0.7290 0.4515 0.8363; H 0.6640 0.3341 0.8676; H 0.6412 0.4955 0.8123; H 0.7351 0.2063 0.5905; H 0.7237 0.1694 0.7398; H 0.7851 0.2909 0.7019"}, "gas": {"Cr(C12H16NO)2": {"search": "The learned potential OrbMol-v2 relaxed 24 shaken starts, with any groups turned, and no other isomer tried. DFT relaxed the shape that it has in the crystal's start, and the potential's lowest. They ended within 0.3 kJ/mol.", "ligand_atoms_at_bonding_distance": "Cr has 2 N and 2 O", "dipole_D_in_r²SCAN": 0.85, "structure_Å": "Cr 0.577 0.230 -0.041; O -0.177 1.314 1.380; O 0.605 -1.144 -1.410; N 0.006 1.668 -1.416; N 1.318 -1.141 1.323; C -1.068 3.186 -3.495; C 1.837 -2.880 3.441; C -1.742 3.072 -2.298; C 1.130 -3.316 2.341; C 0.190 2.586 -3.630; C 2.347 -1.575 3.451; C -1.852 2.342 0.042; C 0.267 -2.973 0.069; C -1.181 2.335 -1.225; C 0.898 -2.448 1.245; C 0.699 1.835 -2.577; C 2.070 -0.731 2.382; C -1.333 1.922 1.252; C 0.206 -2.370 -1.173; C 2.049 1.186 -2.682; C 2.610 0.670 2.353; C -3.414 2.837 2.436; C -2.282 0.744 3.222; C -1.152 2.974 3.500; C -0.807 -4.518 -2.139; C -1.521 -2.259 -2.954; C 0.784 -3.120 -3.474; C -2.062 2.131 2.585; C -0.336 -3.087 -2.416; H -1.498 3.759 -4.320; H 2.020 -3.551 4.283; H -2.702 3.566 -2.142; H 0.758 -4.340 2.279; H 0.774 2.693 -4.545; H 2.950 -1.210 4.282; H -2.816 2.845 0.045; H -0.082 -4.000 0.159; H 2.587 1.555 -3.565; H 1.955 0.092 -2.749; H 2.656 1.408 -1.788; H 3.356 0.812 3.147; H 1.801 1.404 2.484; H 3.089 0.881 1.383; H -4.106 2.261 1.802; H -3.304 3.845 2.009; H -3.882 2.944 3.428; H -2.758 0.852 4.210; H -1.325 0.217 3.346; H -2.938 0.122 2.590; H -0.974 3.971 3.066; H -0.180 2.480 3.644; H -1.626 3.106 4.485; H -1.190 -4.964 -3.071; H -1.621 -4.543 -1.398; H 0.015 -5.155 -1.777; H -2.342 -2.225 -2.218; H -1.909 -2.710 -3.881; H -1.209 -1.226 -3.168; H 1.648 -3.702 -3.114; H 1.127 -2.103 -3.710; H 0.415 -3.589 -4.400"}}}, "doubts": ["Some of these results are doubtful; see the notes after them."], "notes_on_the_results": {"doubts": ["The crystal has no energy in PBE0-D4, whose run failed."]}, "run_times": ["r²SCAN single point on a molecule, to choose its spin, in VASP, 3 runs (61 atoms): 150 to 360 s each on 16 vCPUs (AMD EPYC).", "rev-vdW-DF2 relaxation of a crystal and its cell in VASP (122 atoms): 763 s on 16 vCPUs (AMD EPYC).", "single points on a crystal, up to r²SCAN+rVV10, in VASP (122 atoms): 6,797 s on 16 vCPUs (AMD EPYC).", "single points in VASP, with no result as it passed its time limit: 54,004 s on 32 vCPUs (AMD EPYC).", "single points in VASP, with no result as it passed its time limit: 54,004 s on 60 vCPUs (AMD EPYC).", "rev-vdW-DF2 single point on a molecule in its crystal's shape, in VASP (61 atoms): 2,679 s on 16 vCPUs (AMD EPYC).", "a search of a molecule's shapes, with the learned potential OrbMol-v2 (61 atoms): 164 s on 8 vCPUs (AMD EPYC).", "rev-vdW-DF2 relaxation of a molecule in VASP, 2 runs (61 atoms): 3,196 to 5,090 s each on 16 vCPUs (AMD EPYC).", "single points on a molecule, up to r²SCAN+rVV10, in VASP (61 atoms): 6,693 s on 16 vCPUs (AMD EPYC).", "single points on a molecule, up to PBE0, in VASP (61 atoms): 7,557 s on 16 vCPUs (Intel Xeon)."]}